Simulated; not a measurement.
{"formula": "Y2GeO5", "space_group": "Pnma", "property": "Bader charges", "method": {"name": "r²SCAN, with Bader's analysis of the density", "program": "our DFT code", "known_error": "In our tests on over 100 crystals, our DFT code's and VASP's mean charges of an element differed by 0.01 e in the median, and by about 0.3 e at most, in perchlorates, where our DFT code's match a calculation with all the electrons."}, "notes": ["Sites are numbered by element in the order of the structure's list, and are given only where an element's atoms differ by 0.05 e or more.", "A Bader charge is not an oxidation state: in a salt it's usually smaller, and in an alloy it also counts how the atoms share the space.", "Our own script averages the atoms' charges, and gives any maximum of the density on a bond between two like atoms of a non-metal or metalloid to those atoms.", "The remaining notes are on the crystal's structure and ground state.", "The gap in r²SCAN is typically 20 to 30% too narrow, by our tests."], "values": {"mean_charges_e": {"Y": 2.27, "Ge": 2.49, "O": -1.4}, "charges_of_unlike_sites_e": {"O1": -1.39, "O2": -1.38, "O3": -1.39, "O4": -1.38, "O5": -1.48}, "mean_basin_volumes_Å3": {"Y": 12.4, "Ge": 7.3, "O": 14.5}}, "structure": {"cell": {"a": 10.272, "b": 3.696, "c": 11.009}, "sites": [["Y", "4c", 0.107, 0.25, 0.2189], ["Y", "4c", 0.1365, 0.25, 0.5552], ["Ge", "4c", 0.1781, 0.25, 0.877], ["O", "4c", 0.0123, 0.25, 0.8437], ["O", "4c", 0.224, 0.25, 0.0352], ["O", "4c", 0.2609, 0.25, 0.7305], ["O", "4c", 0.2689, 0.25, 0.3794], ["O", "4c", 0.4918, 0.25, 0.1049]], "relaxed_in": "r²SCAN", "starting_structure": "a calculated one from the Alexandria database"}, "ground_state": {"method": "r²SCAN", "program": "our DFT code", "energy_above_hull_meV_per_atom": 0, "magnetic_order": "none"}, "run_times": {"this_property": ["Our DFT code, r²SCAN single point with Bader charges (32 atoms, 96 k-points): 19 s on 16 vCPUs (AMD EPYC)."]}}